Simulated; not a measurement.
{"formula": "TiNb5", "space_group": "C2/m", "property": "electric field gradients and quadrupole couplings", "method": {"name": "r²SCAN", "program": "dft", "known_error": "In our tests on 74 crystals, 83 quadrupole couplings of various elements lay typically 10% from the measured ones, and within 25% four times in five, though small ones can be far off."}, "notes": ["The gradients are for atoms at rest. Vzz is the tensor's principal value of largest size. A coupling is the size of eQVzz/h, for the isotope's tabulated quadrupole moment Q (Stone, IAEA, INDC(NDS)-0833, 2021). A site's number counts its element's sites in the structure's order."], "caution": "Some of these results are doubtful; see the notes after them.", "values": {"sites": {"Ti": {"Vzz_1e21_V_per_m2": -0.87, "asymmetry": 0.44, "isotope": "49Ti", "quadrupole_coupling_size_MHz": 5.2, "highest_NQR_line_MHz": 1.09}, "Nb1": {"Vzz_1e21_V_per_m2": -1.74, "asymmetry": 0.81, "Vzz_axis": "at 86° to its shortest bond (to Nb)", "isotope": "93Nb", "quadrupole_coupling_size_MHz": 13.5, "highest_NQR_line_MHz": 2.12}, "Nb2": {"Vzz_1e21_V_per_m2": -2.18, "asymmetry": 0.07, "Vzz_axis": "at 80° to its shortest bond (to Nb)", "isotope": "93Nb", "quadrupole_coupling_size_MHz": 16.9, "highest_NQR_line_MHz": 2.81}, "Nb3": {"Vzz_1e21_V_per_m2": 1.04, "asymmetry": 0.85, "Vzz_axis": "along its bonds to Nb and Ti", "isotope": "93Nb", "quadrupole_coupling_size_MHz": 8.04, "highest_NQR_line_MHz": 1.26}}}, "structure": {"cell": {"a": 9.868, "b": 4.631, "c": 5.791, "beta": 125.93}, "sites": [["Ti", "2a", 0, 0, 0], ["Nb", "2c", 0, 0, 0.5], ["Nb", "4i", 0.3282, 0, 0.003], ["Nb", "4i", 0.3374, 0, 0.5151]], "relaxed_in": "r²SCAN", "starting_structure": "a calculated one from the Alexandria database"}, "ground_state": {"method": "r²SCAN", "program": "dft", "energy_above_hull_meV_per_atom": 15, "magnetic_order": "none"}, "notes_on_the_results": {"notes": ["By Löwdin's projections, Nb1's d orbitals hold 4.38 electrons, and dxy + dx²−y² − (dxz + dyz)/2 − dz² is +0.05, with z along the axis of Vzz; Nb2's d orbitals hold 4.44 electrons, and dxy + dx²−y² − (dxz + dyz)/2 − dz² is +0.04, with z along the axis of Vzz; Nb3's d orbitals hold 4.40 electrons, and dxy + dx²−y² − (dxz + dyz)/2 − dz² is 0.00, with z along the axis of Vzz. These counts move charge from anions to cations, so they compare only between sites with like neighbours, and to about 0.03 electron. A positive imbalance makes Vzz more positive, but uneven p orbitals, which aren't counted, often outweigh it.", "At Ti, a coarser mesh of k-points may change the gradient by up to a quarter, or by 0.04 × 10²¹ V/m² where it is small.", "Where the asymmetry is near 1, Vzz's sign and axis say little."]}, "run_times": {"this_property": ["r²SCAN single point with electric field gradients, 2 runs (6 atoms): 15 s (1,728 k-points) and 23 s (3,888 k-points) on 16 vCPUs (AMD EPYC).", "r²SCAN single point (6 atoms, 864 k-points): 30 s on 4 vCPUs (AMD EPYC).", "Together these used 12 vCPU-minutes."]}}